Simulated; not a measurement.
{"formula": "La2Mg4NiRh", "space_group": "Amm2", "property": "optical response and colour of a metal", "method": {"name": "r²SCAN", "program": "dft", "known_error": "In our tests on 21 metals, its reflectance near 633 nm missed the measured one by 4 percentage points in the median, but by 19 to 28 in copper, TiN and AuAl₂, and in an earlier test by 38 in VN."}, "notes": ["The spectrum is that of independent particles, without local fields or spin–orbit coupling. The free electrons' damping isn't calculated, but taken as 0.1 eV. The transitions between bands are smeared by 0.1 eV, and their lifetimes, which would smooth peaks and dips, are left out.", "A reflectance is a flat surface's at normal incidence, and the colour is that of its mirror reflection in daylight. They and ε are means over polarisations. The film is free-standing and has that mean ε, and the sunlight is AM1.5G. The sphere is far smaller than the wavelength, and a value for a range is a mean over photon energy.", "r²SCAN misplaces the f levels of La, so the transitions from or to them are unreliable.", "The lowest plasmon is taken as the first energy at which ε₁ rises through zero with an ε₂ under 2, or under 5 if that zero is sharp. The strongest peak of energy loss can lie far higher. Over 8 eV ε₁ often grazes zero, so the plasmon can be many eV wide, and another zero could have counted. Its energy hasn't been tested against measurement."], "structure": {"cell": {"a": 8.246, "b": 4.32, "c": 10.179}, "sites": [["La", "2a", 0, 0, 0], ["La", "2b", 0.5, 0, 0.1113], ["Mg", "4c", 0.1933, 0, 0.7138], ["Mg", "4c", 0.3023, 0, 0.3975], ["Ni", "2a", 0, 0, 0.2736], ["Rh", "2b", 0.5, 0, 0.846]], "relaxed_in": "r²SCAN", "starting_structure": "a calculated one from the Open Quantum Materials Database"}, "values": {"unscreened_plasma_energy_of_free_electrons_eV": 3.31, "least_unscreened_plasma_energy_over_polarisations_eV": 2.46, "polarisation_of_plasmon_and_onset": "along b", "lowest_plasmon_eV": 11.47, "interband_onset_eV": null, "reflectance_percent": {"450 nm": 57, "550 nm": 59, "633 nm": 58, "650 nm": 57}, "permittivity_at_633_nm": {"ε1": -2.3, "ε2": 22}, "interband_ε2": {"0.5 eV": 59, "0.75 eV": 41, "1 eV": 28, "1.25 eV": 25, "1.5 eV": 22, "2 eV": 22, "3 eV": 11, "5 eV": 4.4}, "plasmonic_quality_−ε1/ε2_at_633_nm": 0.1, "colour_CIELAB": {"L*": 81, "a*": -1, "b*": 2, "C*": 2}, "sunlight_absorbed_by_an_opaque_piece_percent": 40, "daylight_through_a_10_nm_film_percent": 23, "width_of_hyperbolic_range_eV": 0.0, "absorption_of_a_small_sphere_in_water_um2_per_um3": {"400 to 700 nm": 18, "700 to 1350 nm": 5.8}, "mean_interband_ε2_from_800_to_2500_nm": 32}, "ground_state": {"method": "r²SCAN", "program": "dft", "energy_above_hull_meV_per_atom": 0, "magnetic_order": "none"}, "notes_on_the_results": {"notes": ["The free electrons' plasma energy is 3.31 eV (3.3 along a, 4.0 along b and 2.5 along c). The plasmon is given for light polarised along b, where the crystal conducts best. With the transitions between bands, the lowest plasmon lies at 11.47 eV, where that polarisation's ε₁ rises through zero and ε₂, with the free electrons' part, is 0.63.", "For light polarised along b, the ε₂ of the transitions between bands is already over 1 at 0.3 eV, the lowest energy that is looked at, so no onset is given. A clear window, in which it stays under 1 just above the plasmon, is looked for only where the plasmon lies under 5 eV.", "At 633 nm, by axis, ε is 0.31 + 18i along a, −7.0 + 19i along b and −0.11 + 30i along c. Depending on the polarisation, it reflects 52% along a, 61% along b and 60% along c, a contrast of 9 points.", "The absorption of a small sphere of it in water has no strong, clear peak between 0.5 and 5 eV, but rises to 111 μm² per μm³ by 5 eV. The sphere's plasmon needs ε₁ near −3.5 and a small ε₂.", "From 0.41 eV to 1.98 eV, ε₁ is negative for one polarisation and positive for another. But to count as hyperbolic it has to be larger in size than ε₂ in both, and no such range is 0.05 eV wide. Within that stretch it comes nearest at 1.22 eV, where ε is −9.6 + 23i along a, −8.5 + 28i along b and 11 + 28i along c."]}, "run_times": {"this_property": ["r²SCAN single point with independent-particle optics (8 atoms, 400 k-points, 200-point k-mesh for the optics, 136 bands, k·p interpolation between the k-points): 2.1 min on 4 vCPUs (AMD EPYC)."]}}